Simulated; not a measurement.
{"formula": "BaSrMnWO6", "space_group": "F-43m", "property": "surface energy and band edges", "of": {"face": "(1 1 0)", "termination": "2 O, with BaSrMnWO2 at 1.36 Å beneath it as cut"}, "method": {"name": "r²SCAN+U (U = 1.7 eV on Mn and 3 eV on W) on a slab, with HSE06 for the band edges that are marked so", "program": "dft", "known_error": "Magnets with a gap are untested, and on ten faces of other crystals ionisation energies were on average 0.8 eV too low in r²SCAN and 0.4 eV off in HSE06, and up to 1.7 and 1.1 too low. No slab in those tests had a U."}, "notes": ["The slab was started in the crystal's magnetic order, and no other was tried at the face.", "The band edges are the crystal's own, and leave out the face's states in the gap.", "The moments are sizes, for each element's outermost atoms, however deep those lie. Each is within a sphere whose radius is about 0.4 of its atom's shortest bond, so a change in that bond at the face changes the value by that alone.", "The cut parts a slightly buckled plane of atoms, and a face that ends in the whole plane can have very different values.", "The cut breaks 12.8 Ba–O (2.88 Å), 12.8 Sr–O (2.88 Å) and 8.5 Mn–O (2.15 Å) bonds per nm², for the two new faces together.", "With a U, the d or f electrons at a face may have several states, and no other was sought.", "The slab is bare and stoichiometric. A learned potential (PET-OMat) chose its cut and starting positions, from which r²SCAN+U relaxed it, with its middle held. A reconstruction may have been missed.", "The values leave out spin–orbit coupling.", "The remaining notes are on the crystal's structure and ground state.", "In our tests on oxides of divalent Mn or Ni, the gap in r²SCAN with a U was mostly too narrow, by up to 1.8 eV.", "r²SCAN+U can choose the wrong magnetic order, or give one to a crystal that really has none."], "caution": "Some of these results are doubtful; see the notes after them.", "structure": {"cell": {"a": 8.142}, "sites": [["Ba", "4a", 0, 0, 0], ["Sr", "4b", 0.5, 0.5, 0.5], ["Mn", "4c", 0.25, 0.25, 0.25], ["W", "4d", 0.75, 0.75, 0.75], ["O", "24g", 0.5141, 0.25, 0.25]], "relaxed_in": "r²SCAN+U (U = 1.7 eV on Mn and 3 eV on W)", "starting_structure": "a calculated one from the Materials Project", "slab": {"atoms": 120, "thickness_A": 17.3, "surface_cell": {"a": 9.97, "b": 9.97, "gamma": 70.5}}}, "values": {"surface_energy_J_per_m2": 0.96, "ionisation_energy_eV": 5.0, "electron_affinity_eV": 2.82, "ionisation_energy_hse06_eV": 5.63, "electron_affinity_hse06_eV": 2.6, "gap_at_face_eV": 1.83, "filled_surface_states_above_valence_top_eV": 0.35, "tensile_surface_stress_averaged_over_directions_N_per_m": 0.9, "outer_atoms_move_out_from_slab_middle_A": {"O": -0.15}, "moment_within_spheres_of_topmost_atoms_μB": {"Mn": 3.94}, "their_moment_within_spheres_in_the_crystal_μB": {"Mn": 4.2}}, "ground_state": {"method": "r²SCAN+U", "program": "dft", "energy_above_hull_meV_per_atom": 19, "magnetic_order": "antiferromagnetic"}, "notes_on_the_results": {"notes": ["The surface stress isn't converged with thickness: a thinner slab gives 1.2 N/m."]}, "run_times": {"this_property": ["The learned potential PET-OMat, first guess at the structure, which DFT may not use (20 atoms): 14 s on 4 vCPUs (AMD EPYC).", "The learned potential PET-OMat, screening and relaxations of candidate slabs, 4 runs: from 2.3 min (at most 96 atoms, 1 face) to 5.8 min (at most 200 atoms, 2 faces) on 16 vCPUs, summing to 14 min.", "r²SCAN+U relaxation in a fixed cell, 6 runs (spin-polarised, cell with vacuum): from 67 s (60 atoms, 6 k-points, 5 steps) to 4.4 min (120 atoms, 4 k-points, 10 steps) on 16 vCPUs (AMD EPYC), summing to 19 min.", "r²SCAN+U single point, 14 runs (spin-polarised): from 34 s (60 atoms, 6 k-points, cell with vacuum) to 17 min (120 atoms, 60 k-points, cell with vacuum) on 16 vCPUs (AMD EPYC), summing to 52 min.", "r²SCAN+U single point, 2 runs (20 atoms, spin-polarised): 50 s (48 k-points) and 52 s (81 k-points) on 4 vCPUs (AMD EPYC).", "r²SCAN+U single point with band energies, 3 runs (spin-polarised, cell with vacuum): from 6.0 min (100 atoms, 8 k-points, bands at 18 k-points) to 8.4 min (120 atoms, 9 k-points, bands at 14 k-points) on 16 vCPUs (AMD EPYC), summing to 22 min.", "r²SCAN+U single point with band energies (20 atoms, 32 k-points, bands at 1 k-point, spin-polarised): 16 s on 4 vCPUs (AMD EPYC).", "HSE06 single point (20 atoms, 32 k-points, spin-polarised): 78 s on 16 vCPUs (AMD EPYC).", "HSE06 single point, 3 runs (spin-polarised, cell with vacuum): from 5.2 min (60 atoms, 6 k-points) to 8.5 min (80 atoms, 6 k-points) on 16 vCPUs (AMD EPYC), summing to 19 min.", "Together these used 34 vCPU-hours.", "These runs were for 3 cuts of its faces together."]}}